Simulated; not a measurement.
{"formula": "AgMgZnF6", "space_group": "C2/c", "property": "orbital make-up of the electronic states", "method": {"name": "r²SCAN, with Löwdin's projections of the states", "program": "our DFT code", "known_error": "In our tests on 61 crystals, our DFT code and VASP agreed within 0.05 eV on a centre and 1 point on a share nine times in ten, but another choice of orbitals often changes a share by 10 to 60% of itself, and typically moves a centre by 0.1 eV, or by 0.3 for an early metal's d and 0.7 for a metal's p."}, "notes": ["Our DFT code projects the states on free atoms' orbitals, made orthogonal by Löwdin's method, and our own script averages over energy, so counts and shares are approximate.", "A shell's centre is the mean energy of the middle 80% of its filled states, over all its element's atoms, and its marks are the means around their 10% and 90% points. Its count includes its share of the bonds, so a formally empty shell has one too.", "What a shell has below the lowest energy that is counted, as in the 2s bands of N, O and F, is left out, so its count can be short.", "In our tests against measurement (in arXiv:1505.05245 and arXiv:2007.11150), r²SCAN put the d states of Zn and Cd 1.6 to 3.2 eV too high.", "Energies are from the valence-band top, and states are counted down to −12 eV, or −17 for Zn 3d. A shell may have gaps between its marks, so its centre is a mean and needn't be a level. Weight in a distant band can pull a mark far out, and the centre too.", "The shares of the highest filled and the lowest empty state are means over any states that are degenerate with them. Those within 0.3 eV can differ, since a flatter band nearby can outweigh that state.", "The rest of the states lies in shells that aren't named, such as most elements' outer s, or in no orbital, as between the atoms. Most metals' empty p shells aren't projected on, so their neighbours' counts and shares take in part of that weight.", "The remaining notes are on the crystal's structure and ground state.", "r²SCAN can choose the wrong magnetic order, or give one to a crystal that really has none."], "caution": "The crystal's structure or ground state is in some doubt; see the notes after the results.", "structure": {"cell": {"a": 5.16, "b": 9.247, "c": 9.407, "beta": 91.7}, "sites": [["Ag", "4a", 0, 0, 0], ["Mg", "4e", 0, 0.3504, 0.25], ["Zn", "4e", 0, 0.6827, 0.25], ["F", "8f", 0.1575, 0.4879, 0.8629], ["F", "8f", 0.1826, 0.1537, 0.869], ["F", "8f", 0.1876, 0.2019, 0.3577]], "relaxed_in": "r²SCAN", "starting_structure": "a calculated one from the Alexandria database"}, "values": {"filled_shells": {"Ag 4d": {"electrons_per_atom": 9.3, "centre_eV": -2.21, "lower_mark_eV": -4.8, "upper_mark_eV": -0.6}, "Zn 3d": {"electrons_per_atom": 9.9, "centre_eV": -3.49, "lower_mark_eV": -5.0, "upper_mark_eV": -1.3}, "F 2p": {"electrons_per_atom": 5.8, "centre_eV": -3.15, "lower_mark_eV": -5.1, "upper_mark_eV": -1.2}}, "shares_within_0.3_eV_of_the_valence_band_top_percent": {"Ag 4d": 44, "F 2p": 44, "Zn 3d": 9, "the rest": 2}, "shares_within_0.3_eV_of_the_conduction_band_bottom_percent": {"Ag 4d": 61, "F 2p": 35, "Zn 3d": 1, "the rest": 3}, "shares_of_the_highest_filled_state_percent": {"F 2p": 44, "Ag 4d": 44, "Zn 3d": 10, "the rest": 2}, "shares_of_the_lowest_empty_state_percent": {"Ag 4d": 64, "F 2p": 33, "the rest": 3}}, "ground_state": {"method": "r²SCAN", "program": "our DFT code", "energy_above_hull_meV_per_atom": 47, "magnetic_order": "antiferromagnetic"}, "notes_on_the_results": {"notes": ["The remaining notes are on the crystal's structure and ground state.", "The crystal's relaxation began in space group P-31c with 18 atoms in the primitive cell, and didn't keep that symmetry.", "Against the structure on which the magnetic orders were first compared, the lowest one's relaxation strains the crystal by up to 2.2% and shifts atoms by up to 0.24 Å.", "Without a U, the gap in r²SCAN of a compound with moments on an open d shell can be several times too narrow."]}, "run_times": {"this_property": ["Our DFT code, r²SCAN single point with density of states (36 atoms, 72 k-points, 396-point k-mesh for the density of states, spin-polarised): 1.8 min on 16 vCPUs (AMD EPYC)."]}}